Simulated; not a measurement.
{"formula": "Fe3Ni4", "space_group": "Immm", "property": "optical response and colour of a metal", "method": {"name": "r²SCAN", "program": "dft", "known_error": "In our tests on 21 metals, its reflectance near 633 nm missed the measured one by 4 percentage points in the median, but by 19 to 28 in copper, TiN and AuAl₂, and in an earlier test by 38 in VN."}, "notes": ["The spectrum is that of independent particles, without local fields or spin–orbit coupling. The free electrons' damping isn't calculated, but taken as 0.1 eV. The transitions between bands are smeared by 0.1 eV, and their lifetimes, which would smooth peaks and dips, are left out.", "A reflectance is a flat surface's at normal incidence, and the colour is that of its mirror reflection in daylight. They and ε are means over polarisations. The film is free-standing and has that mean ε, and the sunlight is AM1.5G. The sphere is far smaller than the wavelength, and a value for a range is a mean over photon energy.", "These are the figures of the magnetic order that is given, and can change much with that order. The plasma energy and colour can be far off if the moments are false.", "The lowest plasmon is taken as the first energy at which ε₁ rises through zero with an ε₂ under 2, or under 5 if that zero is sharp. The strongest peak of energy loss can lie far higher. Over 8 eV ε₁ often grazes zero, so the plasmon can be many eV wide, and another zero could have counted. Its energy hasn't been tested against measurement.", "The remaining notes are on the crystal's structure and ground state.", "r²SCAN puts the magnetic metals Cr, Fe and Co too low in energy beside many of their compounds, so one that has been made can seem unstable, most of all where that element is among its competing phases.", "r²SCAN can give a metal moments that are too large, or that the real one lacks, and can choose the wrong order."], "values": {"unscreened_plasma_energy_of_free_electrons_eV": 6.66, "least_unscreened_plasma_energy_over_polarisations_eV": 6.13, "polarisation_of_plasmon_and_onset": "along a", "lowest_plasmon_eV": 11.89, "interband_onset_eV": null, "reflectance_percent": {"450 nm": 59, "550 nm": 63, "633 nm": 62, "650 nm": 62}, "permittivity_at_633_nm": {"ε1": -4.3, "ε2": 28}, "interband_ε2": {"0.5 eV": 30, "0.75 eV": 17, "1 eV": 16, "1.25 eV": 20, "1.5 eV": 26, "2 eV": 27, "3 eV": 16, "5 eV": 5.0}, "plasmonic_quality_−ε1/ε2_at_633_nm": 0.15, "colour_CIELAB": {"L*": 83, "a*": -1, "b*": 3, "C*": 3}, "sunlight_absorbed_by_an_opaque_piece_percent": 34, "daylight_through_a_10_nm_film_percent": 17, "width_of_hyperbolic_range_eV": 0.0, "absorption_of_a_small_sphere_in_water_um2_per_um3": {"400 to 700 nm": 13, "700 to 1350 nm": 5.2}, "mean_interband_ε2_from_800_to_2500_nm": 20}, "structure": {"cell": {"a": 2.509, "b": 3.49, "c": 17.741}, "sites": [["Fe", "2a", 0, 0, 0], ["Fe", "4i", 0, 0, 0.1452], ["Ni", "4i", 0, 0, 0.2857], ["Ni", "4i", 0, 0, 0.4286]], "relaxed_in": "r²SCAN", "starting_structure": "a calculated one from the Alexandria database"}, "ground_state": {"method": "r²SCAN", "program": "dft", "energy_above_hull_meV_per_atom": 21, "magnetic_order": "ferromagnetic"}, "notes_on_the_results": {"notes": ["The free electrons' plasma energy is 6.66 eV (7.3 along a, 6.6 along b and 6.1 along c). The plasmon is given for light polarised along a, where the crystal conducts best. With the transitions between bands, the lowest plasmon lies at 11.89 eV, where that polarisation's ε₁ rises through zero and ε₂, with the free electrons' part, is 1.8.", "Up to 8 eV, the mean ε₂ of the transitions between bands has local peaks of 28 at 1.8 eV and 5.0 at 7.2 eV. For light polarised along a, the ε₂ of the transitions between bands is already over 1 at 0.3 eV, the lowest energy that is looked at, so no onset is given. A clear window, in which it stays under 1 just above the plasmon, is looked for only where the plasmon lies under 5 eV.", "The absorption of a small sphere of it in water has no strong, clear peak between 0.5 and 5 eV, but rises to 106 μm² per μm³ by 5 eV. The sphere's plasmon needs ε₁ near −3.5 and a small ε₂.", "From 1.36 eV to 1.80 eV, ε₁ is negative for one polarisation and positive for another, and that is the widest of several such stretches. But to count as hyperbolic it has to be larger in size than ε₂ in both, and no such range is 0.05 eV wide. Within that stretch it comes nearest at 1.63 eV, where ε is −5.2 + 27i along a, 2.6 + 28i along b and 0.08 + 29i along c."]}, "run_times": {"this_property": ["r²SCAN single point with independent-particle optics (7 atoms, 1,280 k-points, 62 empty bands, spin-polarised): 30 min on 16 vCPUs (AMD EPYC)."]}}